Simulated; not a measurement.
{"molecule": "SiF(NH2)3", "what": "The cross section and rate for the ionisation of triaminofluorosilane by electrons, with its polarisability, in the gas", "formula": "H6FN3Si", "ligands": {"NH2": "amido"}, "about": "Each species is calculated as one molecule in vacuum, in its lowest form found. Molecules are chosen to fill series, and some have never been made.", "series": ["The ions of MF(NH2)3, in the gas", "The ions of Si(NH2)3X, in the gas", "The ions of SiFX3, in the gas", "The ions of SiF₄₋ₙ(NH2)ₙ, in the gas", "The ions of SiF(NH2)ₙ, in the gas"], "method": {"structure": "The lowest form found of the neutral, a singlet, from starts that the learned potential OrbMol-v2 proposed. It was relaxed in ωB97X-D3(BJ), in PySCF.", "cross_section": "The binary-encounter-Bethe (BEB) model of Kim and Rudd (Phys. Rev. A 50, 3954), a formula with no fitted constant, on the binding and kinetic energies of Hartree–Fock orbitals from PySCF 2.15.1. Those are in def2-TZVP. The level with the largest share (100%) of the orbital that ωB97X-D3(BJ)'s ion lacks is moved to ωB97M-V's vertical ionisation energy, as is any that lies above that, and the others keep Hartree–Fock's energies, which are often too deep. The rates depend strongly on those levels, so they're rougher than the peak. It's the total over all the ions that a collision gives, but leaves out excitation followed by autoionisation. Orbitals of like energies are listed together. Atoms beyond Ne have that basis uncontracted, and SBKJC core potentials, after Huo and Kim (Chem. Phys. Lett. 319, 576). Ionisation from those cores is left out.", "on_G₀W₀'s_levels": "The same sum, on ωB97X-D3(BJ)'s orbitals in that basis, with their binding energies from PySCF's G₀W₀ (density-fitted, by analytic continuation), and with no level moved. Each estimates a band of the photoelectron spectrum, without spin–orbit coupling, though beyond about 20 eV a real band often breaks up into satellites. Levels that DFT puts deeper than 40 eV only keep DFT's energies, and are marked so. A level's make-up is Löwdin's, in the free atoms' orbitals.", "dipole_and_polarisability": "ωB97M-V without its VV10 term, in PySCF, with all electrons in x2c-TZVPPall and diffuse functions. The polarisability is the electronic part alone, from the dipole in small static fields."}, "checks_against_measurements": ["On 13 measured peak cross sections of main-group molecules (etchants, CO2 and halides of Si, Ga, Ge and Sn), BEB on Hartree–Fock's levels is off by a mean of 1.54 Å² (20.6%), and it misses the limits that were set beforehand (20% in values, 50% in their differences, and 85% of those with the right sign). Its mean signed error is -9.8%, and its largest is 3.71 Å². Its differences between related molecules are 38% off, and 10 of the 11 that are clearly not zero have the right sign. On those 13, BEB on G₀W₀'s levels is off by 22.7%, and misses the limits too. On 7 more (alcohols, oxides of nitrogen and C2H2), which are too few to judge, the two are off by 12.5% and 20.6%, or 16.1% and 19.5% with a rough value for SiMe4.", "The rates, and the cross sections away from the peak, aren't checked.", "On 240 measured photoelectron bands up to 20 eV, of 50 small closed-shell molecules with no metal (matched in order), G₀W₀ is off by a mean of 0.24 eV (1.6%) and at most 1.0 eV, which passes the limit of 3% that was set beforehand. On 58 measured first bands of closed shells, many with heavy atoms, G₀W₀ is off by a mean of 0.15 eV (1.3%) and at most 0.5 eV, which passes the limit of 3% that was set beforehand. Radicals' aren't checked.", "On 16 measured polarisabilities (of hydrides, halides, three metallocenes and OsO4), ωB97M-V is off by a mean of 0.31 Å³ (3.6%), which passes the limit of 6% that was set beforehand, as do its trends. It had no case like this one, so this counts as unchecked."], "vertical_ionisation_energy_eV": {"ωB97M-V": 9.58, "PBE0-D3(BJ)": 9.23, "r²SCAN-D4": 8.98, "B2GP-PLYP-D3(BJ)": 9.5, "CCSD(T)": 9.67}, "Hartree–Fock_orbitals_[binding_eV,kinetic_eV,electrons]": [[10.6, 43.0, 2, "moved to the ionisation energy"], [11.3, 41.1, 2], [12.0, 39.4, 2], [15.1, 46.3, 2], [15.3, 51.4, 2], [16.9, 55.0, 4], [17.5, 69.2, 2], [18.2, 41.1, 4], [18.2, 45.7, 2], [20.3, 52.7, 2], [30.4, 50.0, 4], [31.4, 45.9, 2], [42.4, 102.2, 2], [422.5, 601.8, 6], [714.4, 1013.4, 2]], "BEB_cross_section_Å²": {"10 eV": 0.0491, "12 eV": 0.353, "15 eV": 1.18, "20 eV": 3.02, "30 eV": 6.41, "50 eV": 9.64, "70 eV": 10.6, "100 eV": 10.7, "200 eV": 8.91, "500 eV": 5.43, "1000 eV": 3.34}, "its_peak": {"eV": 86, "Å²": 10.8}, "BEB_rate_coefficient_for_Maxwellian_electrons_m³_per_s": {"kT = 2 eV": {"value": 2.1e-16, "with_the_methods'_highest_and_lowest_ionisation_energies": [2e-16, 2.7e-16]}, "kT = 3 eV": {"value": 1.7e-15, "with_the_methods'_highest_and_lowest_ionisation_energies": [1.7e-15, 2e-15]}, "kT = 5 eV": {"value": 1.1e-14, "with_the_methods'_highest_and_lowest_ionisation_energies": [1.1e-14, 1.3e-14]}, "kT = 10 eV": {"value": 6.4e-14, "with_the_methods'_highest_and_lowest_ionisation_energies": [6.4e-14, 6.7e-14]}}, "on_G₀W₀'s_levels": {"G₀W₀_levels_[binding_eV,kinetic_eV,electrons,make-up]": [[9.8, 44.3, 2, "98% N 2p"], [10.5, 42.5, 2, "94% N 2p"], [11.0, 40.6, 2, "86% N 2p"], [14.0, 60.1, 2, "50% N 2p, 37% F 2p"], [14.0, 68.9, 2, "56% F 2p, 34% N 2p"], [15.4, 59.4, 2, "49% F 2p, 32% N 2p"], [15.5, 51.6, 2, "47% N 2p, 30% F 2p"], [15.8, 66.4, 2, "61% F 2p, 26% N 2p"], [16.9, 39.6, 2, "59% N 2p, 26% H 1s"], [17.2, 34.7, 2, "67% N 2p, 28% H 1s"], [17.3, 38.9, 2, "59% N 2p, 24% H 1s"], [18.6, 43.0, 2, "46% N 2p, 25% F 2p"], [26.6, 50.9, 4, "62% N 2s, 26% H 1s"], [27.4, 46.5, 2, "59% N 2s, 25% H 1s"], [36.5, 102.2, 2, "86% F 2s"], [391.3, 601.3, 6, "100% N 1s", "DFT's"], [672.7, 1012.8, 2, "100% F 1s", "DFT's"]], "BEB_cross_section_Å²": {"10 eV": 0.0268, "12 eV": 0.504, "15 eV": 1.48, "20 eV": 3.78, "30 eV": 7.53, "50 eV": 11.0, "70 eV": 12.0, "100 eV": 12.0, "200 eV": 9.86, "500 eV": 5.97, "1000 eV": 3.66}, "its_peak": {"eV": 82, "Å²": 12.1}, "BEB_rate_coefficient_for_Maxwellian_electrons_m³_per_s": {"kT = 2 eV": 2.6e-16, "kT = 3 eV": 2.1e-15, "kT = 5 eV": 1.4e-14, "kT = 10 eV": 7.6e-14}, "agreement": "Its first level, at 9.76 eV, is 2% above ωB97M-V's vertical ionisation energy. Its peak is 12% above that on Hartree–Fock's levels, and its rate at kT = 3 eV is 24% above theirs."}, "in_ωB97M-V": {"dipole_moment_D": 2.15, "mean_polarisability_Å³": 7.54}, "atoms_in_ωB97X-D3(BJ)_Å": "Si 0.000 0.000 0.000; F -0.214 1.476 -0.606; N 1.205 -0.976 -0.691; H 2.178 -0.818 -0.490; H 1.059 -1.427 -1.579; N 0.521 0.325 1.595; H 0.202 1.148 2.079; H 0.752 -0.420 2.230; N -1.483 -0.771 -0.357; H -1.641 -1.734 -0.109; H -2.341 -0.244 -0.385", "run_times": ["ωB97X-D3(BJ) relaxations of a neutral species, with its vibrations, and its single points in four functionals and with spin–orbit coupling, and its ions at that structure, its Hartree–Fock orbitals and its dipole in small fields, in PySCF (11 atoms): 630 s on 4 vCPUs (AMD EPYC).", "ωB97X-D3(BJ) single points of a neutral and its cation, with the neutral's Hartree–Fock orbitals and G0W0 levels, in PySCF (11 atoms): 27 s on 4 vCPUs (AMD EPYC)."]}